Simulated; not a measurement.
{"series": "Capture at the (+1/0) level of H_i in germanium, alone and with a neighbouring defect", "what_changes": "the neighbour", "about": "These values are gathered from the members' own records, and the series may have further members that aren't given here. A pair of members is compared in the methods that have both. The methods disagree on it if two put it in opposite orders, each by more than any stated margin, and it's otherwise too close to tell if one is within that margin. Signs are counted likewise. A percentage is null where the mean size is within the margin. Agreement between methods doesn't show that they're right.", "quantities": [{"quantity": "the level above the valence band, in eV", "methods_and_checks": ["DFT, in supercells of 120 to 224 sites, with the screened hybrid HSE06, r²SCAN with 1/ε∞ of exact exchange (DD-r²SCAN), the middle-range hybrid HISS and plain r²SCAN. Each has its own band edges and its own curves, along the line between the two charges' minima. A small v is a vacancy. HSE06's levels passed their lab check, missing 55 measured ones, mostly in Si, Ge and GaN, by 0.13 eV on average (10% of the gap), while HISS's and r²SCAN's failed it. HSE06's differences within a host missed by 0.14 eV, nearly their own mean size, its only three in oxides were about 0.4 eV too shallow, and no gate oxide or silicon nitride was checked."], "members": [{"member": "H_i", "note": "0 is never the stable charge.", "HSE06": 0.7, "DD-r²SCAN": 0.59, "HISS": 0.9}, {"member": "Si_Ge–H_i", "note": "0 is never the stable charge.", "HSE06": 0.67, "DD-r²SCAN": 0.56, "HISS": 0.86}], "agreement": {"margin": 0.03, "all methods": {"on_each_member's_sign": {"agree": 2, "disagree": 0}, "on_each_pair's_order": {"agree": 0, "disagree": 0, "too_close_to_tell": 1}}, "DD-r²SCAN against HSE06": {"on_each_member's_sign": {"agree": 2, "disagree": 0}, "on_each_pair's_order": {"agree": 0, "disagree": 0, "too_close_to_tell": 1}, "mean_difference": -0.11, "mean_absolute_difference_as_percent_of_the_mean_size": 16.1, "mean_absolute_difference_in_changes_between_members_as_percent_of_their_mean_size": null}, "HISS against HSE06": {"on_each_member's_sign": {"agree": 2, "disagree": 0}, "on_each_pair's_order": {"agree": 0, "disagree": 0, "too_close_to_tell": 1}, "mean_difference": 0.195, "mean_absolute_difference_as_percent_of_the_mean_size": 28.5, "mean_absolute_difference_in_changes_between_members_as_percent_of_their_mean_size": null}}}, {"quantity": "the mean of the two charges' relaxation energies, in eV", "methods_and_checks": ["DFT, in supercells of 120 to 224 sites, with the screened hybrid HSE06, r²SCAN with 1/ε∞ of exact exchange (DD-r²SCAN), the middle-range hybrid HISS and plain r²SCAN. Each has its own band edges and its own curves, along the line between the two charges' minima. A small v is a vacancy. These missed their lab check: 20 in HSE06, mostly in GaN, were too large by 0.17 eV on average (53% of their mean), as an offset and not a factor, though changes within a host were good to 28%."], "members": [{"member": "H_i", "note": "0 is never the stable charge. HSE06's rests on an extended curve."}, {"member": "Si_Ge–H_i", "note": "0 is never the stable charge. HSE06's and DD-r²SCAN's rest on an extended curve."}]}, {"quantity": "the classical barrier to capturing an electron, in eV, where the level is in the gap and the curves give one under 2.5", "methods_and_checks": ["DFT, in supercells of 120 to 224 sites, with the screened hybrid HSE06, r²SCAN with 1/ε∞ of exact exchange (DD-r²SCAN), the middle-range hybrid HISS and plain r²SCAN. Each has its own band edges and its own curves, along the line between the two charges' minima. A small v is a vacancy. These missed their lab check: half of 16 in HSE06 were 0.12 to 2.3 eV where the measured activation energy is under 0.09, so a high one doesn't show that the real capture is slow."], "members": [{"member": "H_i", "note": "0 is never the stable charge. HSE06's and HISS's rest on an extended curve.", "HISS": 0.09}, {"member": "Si_Ge–H_i", "note": "0 is never the stable charge. HSE06's, DD-r²SCAN's and HISS's rest on an extended curve.", "HSE06": 0.08}]}, {"quantity": "the classical barrier to capturing a hole, in eV, where the level is in the gap and the curves give one under 2.5", "methods_and_checks": ["DFT, in supercells of 120 to 224 sites, with the screened hybrid HSE06, r²SCAN with 1/ε∞ of exact exchange (DD-r²SCAN), the middle-range hybrid HISS and plain r²SCAN. Each has its own band edges and its own curves, along the line between the two charges' minima. A small v is a vacancy. These missed their lab check: half of 16 in HSE06 were 0.12 to 2.3 eV where the measured activation energy is under 0.09, so a high one doesn't show that the real capture is slow."], "members": [{"member": "H_i", "note": "0 is never the stable charge. DD-r²SCAN's rests on an extended curve."}, {"member": "Si_Ge–H_i", "note": "0 is never the stable charge. HISS's rests on an extended curve."}]}]}